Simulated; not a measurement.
{"formula": "Ca3Zn8Sn3", "space_group": "Immm", "property": "optical response and colour of a metal", "method": {"name": "r²SCAN", "program": "dft", "known_error": "In our tests on 21 metals, its reflectance near 633 nm missed the measured one by 4 percentage points in the median, but by 19 to 28 in copper, TiN and AuAl₂, and in an earlier test by 38 in VN."}, "notes": ["The spectrum is that of independent particles, without local fields or spin–orbit coupling. The free electrons' damping isn't calculated, but taken as 0.1 eV. The transitions between bands are smeared by 0.1 eV, and their lifetimes, which would smooth peaks and dips, are left out.", "A reflectance is a flat surface's at normal incidence, and the colour is that of its mirror reflection in daylight. They and ε are means over polarisations. The film is free-standing and has that mean ε, and the sunlight is AM1.5G. The sphere is far smaller than the wavelength, and a value for a range is a mean over photon energy.", "The lowest plasmon is taken as the first energy at which ε₁ rises through zero with an ε₂ under 2, or under 5 if that zero is sharp. The strongest peak of energy loss can lie far higher. Over 8 eV ε₁ often grazes zero, so the plasmon can be many eV wide, and another zero could have counted. Its energy hasn't been tested against measurement.", "The remaining notes are on the crystal's structure and ground state.", "r²SCAN puts grey tin, the reference for Sn, about 0.1 eV per atom too far below white tin, the metal (against the real difference in Mehl et al., arXiv:2010.07168). So a metal's formation energy can be about 0.1 eV too high for each Sn atom, as our fit to measured intermetallics also finds, with a wide scatter. That changes its energy above the hull only where elemental Sn is a competing phase."], "structure": {"cell": {"a": 4.305, "b": 10.303, "c": 12.984}, "sites": [["Ca", "2a", 0, 0, 0], ["Ca", "4i", 0, 0, 0.3109], ["Zn", "8l", 0, 0.2567, 0.1635], ["Zn", "8l", 0, 0.3796, 0.3326], ["Sn", "2d", 0.5, 0, 0.5], ["Sn", "4h", 0, 0.2271, 0.5]], "relaxed_in": "r²SCAN", "starting_structure": "a calculated one from the Alexandria database"}, "values": {"unscreened_plasma_energy_of_free_electrons_eV": 4.66, "least_unscreened_plasma_energy_over_polarisations_eV": 3.41, "polarisation_of_plasmon_and_onset": "along a", "lowest_plasmon_eV": 12.68, "interband_onset_eV": null, "reflectance_percent": {"450 nm": 63, "550 nm": 63, "633 nm": 65, "650 nm": 66}, "permittivity_at_633_nm": {"ε1": -9.7, "ε2": 22}, "interband_ε2": {"0.5 eV": 84, "0.75 eV": 72, "1 eV": 51, "1.25 eV": 34, "1.5 eV": 30, "2 eV": 21, "3 eV": 14, "5 eV": 4.8}, "plasmonic_quality_−ε1/ε2_at_633_nm": 0.44, "colour_CIELAB": {"L*": 84, "a*": 0, "b*": 0, "C*": 0}, "sunlight_absorbed_by_an_opaque_piece_percent": 31, "daylight_through_a_10_nm_film_percent": 20, "width_of_hyperbolic_range_eV": 0.0, "absorption_of_a_small_sphere_in_water_um2_per_um3": {"400 to 700 nm": 14, "700 to 1350 nm": 3.7}, "mean_interband_ε2_from_800_to_2500_nm": 52}, "ground_state": {"method": "r²SCAN", "program": "dft", "energy_above_hull_meV_per_atom": 110, "magnetic_order": "none"}, "notes_on_the_results": {"notes": ["The free electrons' plasma energy is 4.66 eV (5.5 along a, 4.8 along b and 3.4 along c). The plasmon is given for light polarised along a, where the crystal conducts best. With the transitions between bands, the lowest plasmon lies at 12.68 eV, where that polarisation's ε₁ rises through zero and ε₂, with the free electrons' part, is 0.40.", "For light polarised along a, the ε₂ of the transitions between bands is already over 1 at 0.3 eV, the lowest energy that is looked at, so no onset is given. A clear window, in which it stays under 1 just above the plasmon, is looked for only where the plasmon lies under 5 eV.", "At 633 nm, depending on the polarisation, it reflects 67% along a, 61% along b and 66% along c, a contrast of 6 points.", "The absorption of a small sphere of it in water has no strong, clear peak between 0.5 and 5 eV, but rises to 101 μm² per μm³ by 5 eV. The sphere's plasmon needs ε₁ near −3.5 and a small ε₂.", "From 0.50 eV to 0.74 eV, ε₁ is negative for one polarisation and positive for another. But to count as hyperbolic it has to be larger in size than ε₂ in both, and no such range is 0.05 eV wide. Within that stretch it comes nearest at 0.60 eV, where ε is −70 + 83i along a, −52 + 110i along b and 18 + 78i along c."]}, "run_times": {"this_property": ["r²SCAN single point with independent-particle optics (14 atoms, 288 k-points, 144-point k-mesh for the optics, 185 bands, k·p interpolation between the k-points): 30 s on 16 vCPUs (AMD EPYC)."]}}